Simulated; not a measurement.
{"formula": "La3Ga3Ge", "space_group": "Imm2", "property": "orbital make-up of the electronic states", "method": {"name": "r²SCAN, with Löwdin's projections of the states", "program": "our DFT code", "known_error": "In our tests on 61 crystals, our DFT code and VASP agreed within 0.05 eV on a centre and 1 point on a share nine times in ten, but another choice of orbitals often changes a share by 10 to 60% of itself, and typically moves a centre by 0.1 eV, or by 0.3 for an early metal's d and 0.7 for a metal's p."}, "notes": ["Our DFT code projects the states on free atoms' orbitals, made orthogonal by Löwdin's method, and our own script averages over energy, so counts and shares are approximate.", "A shell's centre is the mean energy of the middle 80% of its filled states, over all its element's atoms, and its marks are the means around their 10% and 90% points. Its count includes its share of the bonds, so a formally empty shell has one too.", "Energies are from the Fermi level, and states are counted down to −12 eV, or −17 for La 5d, Ga 4s, Ga 4p, Ge 4s and Ge 4p. A shell may have gaps between its marks, so its centre is a mean and needn't be a level. Weight in a distant band can pull a mark far out, and the centre too.", "Densities of states are of both spins, and are converged to about 5%, except beside narrow peaks and in dips. Those at the Fermi level are averaged over about 0.1 eV, so beside a steep edge they take in its tail.", "The rest of the states lies in shells that aren't named, such as most elements' outer s, or in no orbital, as between the atoms. Most metals' empty p shells aren't projected on, so their neighbours' counts and shares take in part of that weight.", "The d shell of La is wide enough to take in part of the neighbours' states, so its weight in the filled states and at the Fermi level can be too high.", "The f shell of La is empty in the free atom, so its count is mixed in from other states, and its weight in the filled states and at the Fermi level depends much on the projection."], "caution": "The crystal's structure or ground state is in some doubt; see the notes after the results.", "structure": {"cell": {"a": 4.229, "b": 4.523, "c": 19.145}, "sites": [["La", "2a", 0, 0, 0], ["La", "2a", 0, 0, 0.3702], ["La", "2b", 0, 0.5, 0.6825], ["Ga", "2a", 0, 0, 0.5438], ["Ga", "2a", 0, 0, 0.8221], ["Ga", "2b", 0, 0.5, 0.2508], ["Ge", "2b", 0, 0.5, 0.1207]], "relaxed_in": "r²SCAN", "starting_structure": "a calculated one from the Alexandria database"}, "values": {"filled_shells": {"La 5d": {"electrons_per_atom": 2.1, "centre_eV": -1.56, "lower_mark_eV": -6.0, "upper_mark_eV": -0.2}, "La 4f": {"electrons_per_atom": 0.1, "centre_eV": -1.28, "lower_mark_eV": -4.5, "upper_mark_eV": -0.2}, "Ga 4s": {"electrons_per_atom": 1.1, "centre_eV": -6.12, "lower_mark_eV": -8.7, "upper_mark_eV": -2.9}, "Ga 4p": {"electrons_per_atom": 2.2, "centre_eV": -1.99, "lower_mark_eV": -6.6, "upper_mark_eV": -0.5}, "Ge 4s": {"electrons_per_atom": 1.2, "centre_eV": -8.71, "lower_mark_eV": -9.8, "upper_mark_eV": -4.5}, "Ge 4p": {"electrons_per_atom": 2.8, "centre_eV": -2.69, "lower_mark_eV": -6.3, "upper_mark_eV": -1.0}}, "states_at_the_fermi_level_per_eV_per_atom": 0.61, "mean_states_per_eV_per_atom_in_ranges_from_the_fermi_level": {"−1.5 to 0 eV": 0.78, "−0.3 to 0 eV": 0.66, "0 to 0.3 eV": 0.54, "0 to 1.5 eV": 0.57}, "shares_at_the_fermi_level_percent": {"La 5d": 66, "Ga 4p": 20, "La 4f": 5, "Ge 4p": 3, "Ga 4s": 1, "the rest": 5}, "states_at_the_fermi_level_per_eV_per_atom_of_its_element": {"La 5d": 0.93, "La 4f": 0.068, "Ga 4s": 0.013, "Ga 4p": 0.28, "Ge 4s": 0.01, "Ge 4p": 0.14}}, "ground_state": {"method": "r²SCAN", "program": "our DFT code", "energy_above_hull_meV_per_atom": 58, "magnetic_order": "ferromagnetic", "kind_of_order_is_decided_in_this_method": false}, "notes_on_the_results": {"notes": ["Within 1.5 eV of the Fermi level the density of states, per eV and atom and averaged over about 0.1 eV, is highest (1.24) at −0.80 eV. It stays above half of that from −1.38 to −0.58 eV. Within 1.5 eV of the Fermi level it is lowest (0.40) at +0.40 eV.", "The remaining notes are on the crystal's structure and ground state.", "The magnetic order is undecided, since the lowest states are too close to rank with confidence. DFT often gives a metal weak moments that the real one lacks, so this one's may not be real."]}, "run_times": {"this_property": ["Our DFT code, r²SCAN single point with density of states, 2 runs (7 atoms, 9×9×9 k-mesh, 16×16×16 k-mesh for the density of states, spin-polarised): 1.7 to 10 min each on 16 vCPUs."]}}